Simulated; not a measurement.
{"formula": "Sc2RhPuO8", "space_group": "Cmmm", "property": "magnetic ground state among collinear orders", "method": {"name": "r²SCAN", "program": "dft", "known_error": "On compounds of Ce, Yb and the actinides in our tests, it told rightly whether a magnet has a net moment or is an antiferromagnet in 29 of 41, and gave moments to 30 of 43 that have no magnetic order."}, "notes": ["The moments are spins alone, and a site's is that within a sphere whose radius is about 0.4 of its atom's shortest bond. That holds only a third to three quarters of a 4d or 5d ion's spin.", "A label such as O1 counts that element's sites, in the structure's order.", "A partly filled 5f shell has several states in r²SCAN, and a calculation can end in one that is up to 0.1 eV per atom above the lowest, with another gap and another ranking of the magnetic orders.", "The moments on plutonium are the spins alone, without the orbital moment, which opposes the spin and is usually as large or larger. The real moments on plutonium, and their order, may be quite different, or they may vanish.", "r²SCAN puts the filled 5f levels of plutonium too high and the empty ones too low, so the real gap may be much wider than r²SCAN's, as it was by 1.5 to 2 eV in our tests of three dioxides."], "caution": "Some of these results are doubtful; see the notes after them.", "structure": {"cell": {"a": 6.666, "b": 6.865, "c": 6.385}, "sites": [["Sc", "4k", 0, 0, 0.2388], ["Rh", "2b", 0.5, 0, 0], ["Pu", "2c", 0.5, 0, 0.5], ["O", "4g", 0.2079, 0, 0], ["O", "4h", 0.1957, 0, 0.5], ["O", "8n", 0, 0.31, 0.2413]], "relaxed_in": "r²SCAN", "starting_structure": "a calculated one from the Alexandria database"}, "values": {"magnetic_order": "antiferromagnetic", "kind_of_order_is_decided_in_this_method": true, "net_moment_μB_per_formula_unit": 0.0, "site_moments_μB": {"Rh": [0.52, -0.52], "Pu": [2.19, -2.19], "O1": [0.14, -0.14], "O2": [0.07, -0.07], "O3": [0.09, -0.09]}, "list_of_orders": null}, "ground_state": {"method": "r²SCAN", "program": "dft", "energy_above_hull_meV_per_atom": 94}, "notes_on_the_results": {"notes": ["Spins are opposed in all of the Pu–Rh pairs at 3.19 Å. The spins form alternating (112) layers, 2.7 Å apart.", "This is the lowest state found from ten collinear starts. Some spins of a parallel start turned over by themselves, so there is no relaxed parallel state to compare with.", "The runs that ranked the magnetic orders may have filled the f orbitals differently, so their differences in energy aren't given. Another pattern of opposed spins may be as low or lower.", "In its magnetic order, a distortion shifts atoms by up to 0.01 Å, which is averaged out in the structure that is given.", "A further run with spin–orbit coupling isn't counted, since we couldn't show that it has the same state of the electrons.", "The ground state leaves out spin–orbit coupling, which is strong on Rh, and can change or remove the moments, and with them the order and any gap.", "The electrons can settle in several states here, whose bands differ. The runs for the bands were checked against the state that gives the energy, by their energy and their gap on its k-mesh.", "A further start on the same structure and k-points, with the DFT code's light search for a lower state, ended at the same energy. That search tries few states, and is no full test of this one's stability, so there may be a lower one, with other bands."]}}